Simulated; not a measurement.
{"series": "Ions by the loss of CO from Mo(CO)ₙ(PMe3), in the gas", "what_changes": "the number of CO ligands, n", "about": "These values are gathered from the members' own records, and the series may have further members that aren't given here. A pair of members is compared in the methods that have both. The methods disagree on it if two put it in opposite orders, each by more than any stated margin, and it's otherwise too close to tell if one is within that margin. Signs are counted likewise. A percentage is null where the mean size is within the margin. Agreement between methods doesn't show that they're right.", "quantities": [{"quantity": "the threshold at 0 K of dissociative ionisation, in eV", "methods_and_checks": ["A threshold is the least energy that an electron has to bring for the parts at rest, with no barrier or resonance calculated, and a negative one means that the step gives out energy. Single points in PySCF, in a triple-zeta basis with diffuse functions (quadruple zeta for CCSD(T)), on ωB97X-D3(BJ) structures, with a shared spin–orbit shift and, unless the value is vertical, zero-point energy. A member may never have been made. Each ion has the lowest form that any start reached. Other isomers weren't searched for, and may lie lower. The check that follows covers only the members that are marked as within it. On 16 measured thresholds of dissociative ionisation (of halomethanes, three hydrides and three carbonyls), ωB97M-V is off by a mean of 0.25 eV (2.1%), which passes the limit of 3% that was set beforehand, as do its trends."], "members": [{"member": "e⁻ + Mo(CO)(PMe3) → Mo(PMe3)⁺ + CO + 2 e⁻", "note": "CCSD(T) is unsure, since its triples move it by 0.79 eV for this value. In the reference determinant of B2GP-PLYP-D3(BJ), Mo(CO)(PMe3) is a mixture of spins (⟨S²⟩ is 2.21, against 2.00 for a pure triplet), which makes B2GP-PLYP-D3(BJ) less sure.", "ωB97M-V": 6.26, "PBE0-D3(BJ)": 6.64, "r²SCAN-D4": 6.86, "B2GP-PLYP-D3(BJ)": 6.76, "CCSD(T)": 6.59}, {"member": "e⁻ + Mo(CO)2(PMe3) → Mo(CO)(PMe3)⁺ + CO + 2 e⁻", "note": "ωB97M-V lies 0.58 eV outside the other functionals' range for this value, so the main value is unsure. In smaller compounds of transition metals where it did so, CCSD(T) usually lay towards the others.", "ωB97M-V": 7.66, "PBE0-D3(BJ)": 8.24, "r²SCAN-D4": 8.54, "B2GP-PLYP-D3(BJ)": 8.6}, {"member": "e⁻ + Mo(CO)3(PMe3) → Mo(CO)2(PMe3)⁺ + CO + 2 e⁻", "note": "ωB97M-V lies 0.44 eV outside the other functionals' range for this value, so the main value is unsure. In smaller compounds of transition metals where it did so, CCSD(T) usually lay towards the others.", "ωB97M-V": 8.13, "PBE0-D3(BJ)": 8.57, "r²SCAN-D4": 8.7, "B2GP-PLYP-D3(BJ)": 8.73}, {"member": "e⁻ + Mo(CO)4(PMe3) → Mo(CO)3(PMe3)⁺ + CO + 2 e⁻", "note": "ωB97M-V lies 0.45 eV outside the other functionals' range for this value, so the main value is unsure. In smaller compounds of transition metals where it did so, CCSD(T) usually lay towards the others.", "ωB97M-V": 8.35, "PBE0-D3(BJ)": 8.79, "r²SCAN-D4": 8.92, "B2GP-PLYP-D3(BJ)": 8.97}, {"member": "e⁻ + Mo(CO)5(PMe3) → Mo(CO)4(PMe3)⁺ + CO + 2 e⁻", "note": "ωB97M-V lies 0.48 eV outside the other functionals' range for this value, so the main value is unsure. In smaller compounds of transition metals where it did so, CCSD(T) usually lay towards the others.", "ωB97M-V": 8.59, "PBE0-D3(BJ)": 9.07, "r²SCAN-D4": 9.22, "B2GP-PLYP-D3(BJ)": 9.27}], "agreement": {"margin": 0.05, "all methods": {"on_each_member's_sign": {"agree": 5, "disagree": 0}, "on_each_pair's_order": {"agree": 10, "disagree": 0}}, "PBE0-D3(BJ) against ωB97M-V": {"on_each_member's_sign": {"agree": 5, "disagree": 0}, "on_each_pair's_order": {"agree": 10, "disagree": 0}, "mean_difference": 0.464, "mean_absolute_difference_as_percent_of_the_mean_size": 6.0, "mean_absolute_difference_in_changes_between_members_as_percent_of_their_mean_size": 8.2}, "r²SCAN-D4 against ωB97M-V": {"on_each_member's_sign": {"agree": 5, "disagree": 0}, "on_each_pair's_order": {"agree": 10, "disagree": 0}, "mean_difference": 0.65, "mean_absolute_difference_as_percent_of_the_mean_size": 8.3, "mean_absolute_difference_in_changes_between_members_as_percent_of_their_mean_size": 12.7}, "B2GP-PLYP-D3(BJ) against ωB97M-V": {"on_each_member's_sign": {"agree": 5, "disagree": 0}, "on_each_pair's_order": {"agree": 10, "disagree": 0}, "mean_difference": 0.668, "mean_absolute_difference_as_percent_of_the_mean_size": 8.6, "mean_absolute_difference_in_changes_between_members_as_percent_of_their_mean_size": 17.9}}}, {"quantity": "the threshold at 0 K of dissociative attachment, with the electron on what remains, in eV", "methods_and_checks": ["A threshold is the least energy that an electron has to bring for the parts at rest, with no barrier or resonance calculated, and a negative one means that the step gives out energy. Single points in PySCF, in a triple-zeta basis with diffuse functions (quadruple zeta for CCSD(T)), on ωB97X-D3(BJ) structures, with a shared spin–orbit shift and, unless the value is vertical, zero-point energy. A member may never have been made. Each ion has the lowest form that any start reached. Other isomers weren't searched for, and may lie lower. Thresholds of attachment aren't checked against measurements."], "members": [{"member": "e⁻ + Mo(CO)(PMe3) → Mo(PMe3)⁻ (as loosely held pieces) + CO", "note": "Mo(PMe3)⁻ has 1 stretched or broken Mo–P bond (5.03 Å). Without the long bond, its pieces are Mo (Hirshfeld charge -0.84) and C3H9P (Hirshfeld charge -0.16). So this value isn't comparable with an intact ion's. CCSD(T) is unsure, since its triples move it by 0.61 eV for this value. In the reference determinant of B2GP-PLYP-D3(BJ), Mo(CO)(PMe3) is a mixture of spins (⟨S²⟩ is 2.21, against 2.00 for a pure triplet), which makes B2GP-PLYP-D3(BJ) less sure.", "ωB97M-V": 0.96, "PBE0-D3(BJ)": 1.64, "r²SCAN-D4": 1.78, "B2GP-PLYP-D3(BJ)": 1.71, "CCSD(T)": 1.14}, {"member": "e⁻ + Mo(CO)2(PMe3) → Mo(CO)(PMe3)⁻ + CO", "note": "ωB97M-V lies 0.33 eV outside the other functionals' range for this value, so the main value is unsure. In smaller compounds of transition metals where it did so, CCSD(T) usually lay towards the others. The quartet of Mo(CO)(PMe3)⁻ lies too close to its doublet to be sure of its spin. Its own record has more doubts.", "ωB97M-V": 1.84, "PBE0-D3(BJ)": 2.16, "r²SCAN-D4": 2.21, "B2GP-PLYP-D3(BJ)": 2.32}, {"member": "e⁻ + Mo(CO)3(PMe3) → Mo(CO)2(PMe3)⁻ + CO", "ωB97M-V": 1.1, "PBE0-D3(BJ)": 1.21, "r²SCAN-D4": 1.19, "B2GP-PLYP-D3(BJ)": 1.05}, {"member": "e⁻ + Mo(CO)4(PMe3) → Mo(CO)3(PMe3)⁻ + CO", "ωB97M-V": 0.68, "PBE0-D3(BJ)": 0.74, "r²SCAN-D4": 0.67, "B2GP-PLYP-D3(BJ)": 0.66}, {"member": "e⁻ + Mo(CO)5(PMe3) → Mo(CO)4(PMe3)⁻ + CO", "ωB97M-V": 0.37, "PBE0-D3(BJ)": 0.39, "r²SCAN-D4": 0.27, "B2GP-PLYP-D3(BJ)": 0.4}], "agreement": {"margin": 0.05, "all methods": {"on_each_member's_sign": {"agree": 5, "disagree": 0}, "on_each_pair's_order": {"agree": 9, "disagree": 1}}, "PBE0-D3(BJ) against ωB97M-V": {"on_each_member's_sign": {"agree": 5, "disagree": 0}, "on_each_pair's_order": {"agree": 9, "disagree": 1}, "mean_difference": 0.238, "mean_absolute_difference_as_percent_of_the_mean_size": 24.0, "mean_absolute_difference_in_changes_between_members_as_percent_of_their_mean_size": 47.0}, "r²SCAN-D4 against ωB97M-V": {"on_each_member's_sign": {"agree": 5, "disagree": 0}, "on_each_pair's_order": {"agree": 9, "disagree": 1}, "mean_difference": 0.234, "mean_absolute_difference_as_percent_of_the_mean_size": 28.1, "mean_absolute_difference_in_changes_between_members_as_percent_of_their_mean_size": 66.1}, "B2GP-PLYP-D3(BJ) against ωB97M-V": {"on_each_member's_sign": {"agree": 5, "disagree": 0}, "on_each_pair's_order": {"agree": 9, "disagree": 1}, "mean_difference": 0.238, "mean_absolute_difference_as_percent_of_the_mean_size": 26.9, "mean_absolute_difference_in_changes_between_members_as_percent_of_their_mean_size": 62.5}}}]}